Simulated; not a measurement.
{"formula": "TlGdSe4", "space_group": "P4/nbm", "property": "relaxed structure and formation energy", "method": {"name": "r²SCAN+rVV10", "program": "our DFT code"}, "notes": ["A learned potential took the relaxation's first steps, and DFT finished it. No distortion of lower symmetry was looked for, except any that an order of spins or orbitals brings, so the crystal may be unstable against one.", "The values with spin–orbit coupling rest on a further run, with no atom moved and the spins started along c. All the others leave it out. In our tests on six compounds, our DFT code and VASP differed by 0.01 eV per atom on average in the coupling's effect on the formation energy.", "The hull is built from a list of measured and predicted phases of these elements, in the same method. Most of those were relaxed by a learned potential and then loosely by DFT, which in a few left the potential's cell as it was.", "Without spin–orbit coupling, which lowers free atoms of Tl, Pb, Bi and Po, the cohesive energy is too high.", "Our list of phases has no other structure of this formula, so none was compared.", "Its gap is called direct or indirect in the zone of the magnetic cell, which is twice as large as the crystal's primitive cell and folds its bands.", "Without spin–orbit coupling, a narrow gap in r²SCAN+rVV10 of a compound of Sb, Te, Hg or Tl can be too wide as well as too narrow.", "r²SCAN+rVV10 can choose the wrong magnetic order, or give one to a crystal that really has none."], "values": {"formation_energy_eV_per_atom": -1.052, "energy_above_hull_meV_per_atom": 0, "cohesive_energy_eV_per_atom": 3.96, "band_gap_eV": 0.73, "gap_is_direct": false, "least_direct_gap_eV": 1.58, "density_g_per_cm3": 7.0, "volume_Å3_per_atom": 26.77, "magnetic_order": "antiferromagnetic", "kind_of_order_is_decided_in_this_method": true, "net_moment_μB_per_formula_unit": 0.0, "formation_energy_with_spin_orbit_eV_per_atom": -1.026, "band_gap_with_spin_orbit_eV": 0.7, "dimensions_of_bonding": 3, "is_polar": false, "nearest_neighbours_Å": {"Se–Se": 2.39, "Gd–Se": 2.99, "Tl–Se": 3.4}, "neighbours": {"Tl": "8 Se at 3.40 Å", "Gd": "8 Se at 2.99 Å [GdSe₈ square antiprism]", "Se": "1 Se at 2.39 Å, 2 Gd at 2.99 Å and 2 Tl at 3.40 Å"}, "lowest_mixture_of_other_formulas": [{"formula": "TlGdSe2", "space_group": "R-3m", "share_of_atoms": 0.667, "formation_energy_eV_per_atom": -1.573, "structure_is_from": "the Materials Project"}, {"formula": "Se", "share_of_atoms": 0.333}], "energy_above_that_mixture_meV_per_atom": -4}, "structure": {"origin_choice": 2, "cell": {"a": 6.256, "c": 8.21}, "sites": [["Tl", "2a", 0.25, 0.25, 0], ["Gd", "2b", 0.25, 0.25, 0.5], ["Se", "8m", 0.1148, 0.8852, 0.2883]], "relaxed_in": "r²SCAN+rVV10", "before_relaxation": {"source": "a calculated one, made by putting other elements into a structure from the Materials Project or the Crystallography Open Database and relaxing it with the learned potential PET-OMat", "space_group": "P4/nbm", "origin_choice": 2, "cell": {"a": 6.288, "c": 8.456}, "sites": [["Tl", "2a", 0.25, 0.25, 0], ["Gd", "2b", 0.25, 0.25, 0.5], ["Se", "8m", 0.113, 0.887, 0.2911]]}}, "notes_on_the_results": {"notes": ["Through its 8 Se, Tl shares faces with 2 Gd, edges with 4 Tl, and corners with 8 Gd. Through its 8 Se, Gd shares faces with 2 Tl, edges with 4 Gd, and corners with 8 Tl.", "The formation energy is relative to hcp Tl, ferromagnetic hcp Gd and trigonal Se."], "on_the_method": {"known_error": "On compounds with a large volume per atom in our tests, it missed measured formation enthalpies by 0.06 eV per atom and volumes by 1.7% on average. Its competing phases and elements may have used any of our builds. Put on one zero, their energies agreed within 0.13 meV per atom in nine of ten, but about one magnetic run in fifty ended in another state."}}, "run_times": {"relaxation_and_ground_state": ["Our DFT code, r²SCAN+rVV10 single point, 6 runs (spin-polarised): from 19 s (12 atoms, 36 k-points, light settings) to 42 s (24 atoms, 18 k-points, light settings) on 4 vCPUs (Intel Xeon), summing to 2.8 min.", "Our DFT code, r²SCAN+rVV10 single point, 5 runs (spin-polarised): from 9 s (24 atoms, 16 k-points, light settings) to 32 s (12 atoms, 256 k-points) on 16 vCPUs, summing to 92 s.", "Our DFT code, r²SCAN+rVV10 relaxation, 4 runs (spin-polarised): from 17 s (12 atoms, 108 k-points, 2 steps) to 27 s (12 atoms, 64 k-points, 6 steps) on 16 vCPUs (Intel Xeon), summing to 93 s.", "Our DFT code, r²SCAN+rVV10 single point with band energies, 4 runs (24 atoms, spin-polarised): from 25 s (16 k-points, bands at 13 k-points) to 1.7 min (72 k-points, bands at 43 k-points) on 16 vCPUs (Intel Xeon), summing to 3.4 min.", "Our DFT code, r²SCAN+rVV10+SOC single point with band energies (24 atoms, 16 k-points, bands at 13 k-points): 2.7 min on 16 vCPUs (Intel Xeon).", "Together these used 2.6 vCPU-hours."]}}